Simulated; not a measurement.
{"formula": "SmBr2F", "space_group": "R3m", "property": "effective masses", "method": {"name": "r²SCAN+rVV10 without spin–orbit coupling or phonons, as the bare bands' conductivity masses, averaged over each edge's carriers at 300 K", "program": "Our DFT code and BoltzTraP2 26.3.1", "known_error": "We have no test with 4f electrons in the core, and in our tests against HSE06 with spin–orbit coupling, r²SCAN's mean masses were 8% off for the electrons of 12 semiconductors and 13% off for the holes of nine, which were mostly too light."}, "notes": ["A carrier's mass is the harmonic mean over directions.", "The distance to the next band is the least at one k-point, among the states within 0.1 eV of the edge.", "Real 4f levels, which are left out, can lie within the gap, and then take the place of a band edge.", "Coordinates of k are in the reciprocal axes of the conventional cell.", "The remaining notes are on the crystal's structure and ground state.", "Sm is calculated as trivalent, with its 4f electrons held in the core, so their moment and levels are left out. Its PAW file is pslibrary's, regenerated with an added f projector that was set by agreement with VASP.", "Sm's empty 4f level may really lie below the conduction band, and narrow the gap.", "The gap in r²SCAN+rVV10 is usually too narrow, unless a real 4f level lies inside it."], "structure": {"cell": {"a": 4.041, "c": 21.027}, "sites": [["Sm", "3a", 0, 0, 0], ["Br", "3a", 0, 0, 0.241], ["Br", "3a", 0, 0, 0.4257], ["F", "3a", 0, 0, 0.6667]], "relaxed_in": "r²SCAN+rVV10", "starting_structure": "a calculated one from the Alexandria database"}, "values": {"electron_mass_mₑ": 0.91, "electron_masses_by_direction_mₑ": {"in the ab plane": 0.67, "along c": 3.5}, "electron_density_of_states_mass_mₑ": 1.1, "effective_density_of_conduction_states_at_300_K_per_cm3": 2.8e+19, "conduction_bottom_at": "zone-boundary point k = (0, 0, 1.5)", "distance_to_the_next_conduction_band_eV": 1.11, "hole_mass_mₑ": 1.1, "hole_masses_by_direction_mₑ": {"in the ab plane": 3.0, "along c": 0.51}, "hole_density_of_states_mass_mₑ": 1.7, "effective_density_of_valence_states_at_300_K_per_cm3": 5.5e+19, "valence_top_at": "Γ", "distance_to_the_next_valence_band_eV": 0.12}, "ground_state": {"method": "r²SCAN+rVV10", "program": "our DFT code", "energy_above_hull_meV_per_atom": 0, "magnetic_order_without_4f_moments": "none"}, "notes_on_the_results": {"notes": ["The remaining notes are on the crystal's structure and ground state.", "The crystal's relaxation began in space group Cm with 4 atoms in the primitive cell, and ended within 0.03 Å of the higher symmetry of space group R3m."]}, "run_times": {"this_property": ["Our DFT code, r²SCAN+rVV10 single point with band energies, 5 runs (4 atoms, 100 k-points): from 14 s (bands at 141 k-points) to 29 s (bands at 320 k-points) on 4 vCPUs (Intel Xeon), summing to 1.7 min.", "BoltzTraP2, band interpolation and Boltzmann transport (4 atoms, 4 bands, 654 irreducible k-points): 10 s on 4 vCPUs (AMD EPYC).", "Together these used 7.4 vCPU-minutes."]}}